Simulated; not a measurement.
{"title": "Diffusion of H through CoSi₂, as an interstitial", "series": ["H in silicides, between the sites", "Light impurities in CoSi₂, between the sites"], "method": "Plane-wave PAW DFT in VASP 6.6.1, in a neutral periodic cell of the ideal crystal, of fixed size, with no spin–orbit coupling. The supercells have no spin, though PBEsol tested the guest's main structures for a moment. The learned potentials PET-OMat-S 1.0 and PET-MAD-S 1.6 proposed structures and shaped the optimiser's steps, and give none of the values. r²SCAN relaxed them with quicker settings: a coarse 2×2×2 k-mesh, a smearing of 0.2 eV, a cutoff of 400 eV, and softer PAW datasets, some with fewer semicore shells. Those also gave the guest's force constants, by central differences with the host held still. Its final energies are single points at 500 eV, with the recommended or harder datasets, on a 4×4×4 mesh in the coarse mesh's density (Harris's energy), extrapolated from a smearing of 0.1 eV to none. For those each structure was given any symmetry that it had within 0.1 Å, and stretched to those datasets' lattice, which was relaxed at 800 eV. r²SCAN+rVV10, PBEsol and RPBE gave single points at those structures on the coarse mesh, stretched to each one's own lattice (for r²SCAN+rVV10 only to first order, by the pressure), and take r²SCAN's correction for the mesh and its force constants. Each relaxed its own gases and elements.", "search": "Between them the potentials found 17 forms and tried 64 paths. r²SCAN's runs on those that could matter numbered 29 for single points, 4 for relaxations and 7 for searches for saddles. Each new saddle that converged was followed down to its ends. Twenty random cases were searched again, harder and from another seed but with the same potentials. They gave no path that was over 0.02 eV (1%) lower. The guest may push out a host atom that stays near, but the crystal has no other defect. In a real film, grain boundaries are often much faster than the lattice.", "definitions": "A migration barrier is the highest saddle of the lowest path found on which the guest can travel without end in those directions, over its lowest form. Directions are on the conventional cell's three axes. The diffusivity is a lone interstitial's, from harmonic transition-state theory for each hop found, summed over the crystal's network of them. It counts only the guest's own vibrations, and leaves out the host's, tunnelling, recrossing, expansion, melting and changes of phase. The theory fails where a barrier is under a few kT, and an error of 0.1 eV is 0.75 decades at 400 °C. The activation energy and D₀ are those of the tangent to ln D against 1/kT. The permeability is the interstitials' steady flux times a film's thickness, with 1 bar of each named gas on one side and no guest on the other. It assumes a dilute solution, surfaces in equilibrium with the gases, and that no compound of the guest forms, so under a reactive gas it's only a coefficient, to be scaled down to the guest's real activity. A relaxation volume is the defect's swelling of the crystal at a fixed shape: the rise in the cell's pressure times its volume, over the bulk modulus for an even scaling of the perfect crystal. A free crystal's can differ much where the crystal is anisotropic or its atoms shift under pressure, and a small one even in sign. The strain energy is roughly what the even swelling would release, and hasn't been taken off.", "known_errors": "The main method was set against measurements of hydrogen in compounds: 1 of its activation energies was off by 22% (0.10 eV too high). That had too few cases for a verdict. Any other quantity here is unchecked. In tests, a still finer mesh moved barriers by up to 0.04 eV (3%) in eight cases, harder datasets at 600 eV by up to 0.01 eV (1%) in six, and a self-consistent density by as much in five. The fine mesh's own correction can be 0.2 eV (about 10%), so the path that the coarse one chose may not be quite the lowest. The cell's size wasn't tested. Relaxation volumes come from the coarse mesh, and were up to 12% off for five interstitials, and probably about 20% for copper's vacancy, though one doubtful test gave 50%. A hop that seemed to lie well under the highest had only one single point, which can miss its top.", "host": {"name": "CoSi₂", "structure": "fluorite", "space_group": "Fm-3m (225)", "r²SCAN lattice constants, Å": [5.314, 5.314, 5.314], "r²SCAN bulk modulus, under a uniform stretch with no relaxation, GPa": 198, "supercell": "192 sites, about 15 Å or more from their images", "formation energy, eV per atom": {"r²SCAN": -0.42, "r²SCAN+rVV10": -0.43, "PBEsol": -0.58, "RPBE": -0.42}, "r²SCAN mean Bader charges, e": {"Co": -1.23, "Si": 0.62}}, "traps": "In r²SCAN, the Co vacancy binds this guest by 0.40 eV. In r²SCAN, the Si vacancy binds this guest by 0.92 eV. Such traps lower the effective diffusivity, but not the steady permeation by interstitials.", "values": {"migration barrier in all three dimensions, eV": {"static": {"r²SCAN": 0.17, "r²SCAN+rVV10": 0.19, "PBEsol": 0.28, "RPBE": 0.18}, "with zero-point energies": {"r²SCAN": 0.14, "r²SCAN+rVV10": 0.15, "PBEsol": 0.24, "RPBE": 0.15}}, "agreement": "r²SCAN, r²SCAN+rVV10, PBEsol and RPBE put the lowest static barrier from 0.17 to 0.28 eV, a spread of 65% of r²SCAN's value. Only r²SCAN is at its own minimum and saddle, which may explain part of that.", "diffusivity": {"log₁₀ D, with D in m²/s": {"100 °C": {"r²SCAN": -9.0, "r²SCAN+rVV10": -9.2, "PBEsol": -10.4, "RPBE": -9.1}, "400 °C": {"r²SCAN": -8.1, "r²SCAN+rVV10": -8.2, "PBEsol": -8.8, "RPBE": -8.1}, "800 °C": {"r²SCAN": -7.7, "r²SCAN+rVV10": -7.8, "PBEsol": -8.1, "RPBE": -7.7}}, "activation energy at 400 °C, eV": {"r²SCAN": 0.14, "r²SCAN+rVV10": 0.16, "PBEsol": 0.26, "RPBE": 0.15}, "log₁₀ D₀ at 400 °C, with D₀ in m²/s": {"r²SCAN": -7.0, "r²SCAN+rVV10": -7.0, "PBEsol": -6.9, "RPBE": -7.0}}, "r²SCAN's diffusivity of deuterium over that of H": {"100 °C": 0.62, "400 °C": 0.67, "800 °C": 0.69}, "log₁₀ of the permeability, in atoms m⁻¹ s⁻¹": {"under H₂": {"100 °C": {"r²SCAN": 4.2, "r²SCAN+rVV10": 4.6, "PBEsol": 6.0, "RPBE": 3.1}, "400 °C": {"r²SCAN": 10.8, "r²SCAN+rVV10": 11.1, "PBEsol": 11.8, "RPBE": 10.2}, "800 °C": {"r²SCAN": 13.9, "r²SCAN+rVV10": 14.1, "PBEsol": 14.5, "RPBE": 13.5}}}}, "the lowest form, in r²SCAN": {"form": "The guest lies 1.57 Å from the nearest site, which is one of Co.", "guest's nearest atoms' distances, Å": {"Co": [1.46]}, "guest's Bader charge, e": -0.3, "guest's Bader volume, Å³": 3.7, "quanta of the guest's vibrations, meV": [76, 76, 262], "relaxation volume, Å³": 2.3, "strain energy of the fixed cell, eV": 0.0, "atoms around the guest (x y z from it, Å)": "Co 0.00 1.46 0.00; Si -1.40 0.22 1.40; Si 1.40 0.22 1.40; Si -1.40 0.22 -1.40; Si 1.40 0.22 -1.40; Co -2.68 -1.08 0.00; Co 0.00 -1.08 2.68; Co 0.00 -1.08 -2.68; Co 2.68 -1.08 0.00; Si -1.33 -2.41 -1.33; Si 1.33 -2.41 1.33; Si 1.33 -2.41 -1.33; Si -1.33 -2.41 1.33; Si -1.32 2.87 1.32; Si 1.32 2.87 1.32; Si -1.32 2.87 -1.32; Si 1.32 2.87 -1.32"}, "the highest saddle for travel in all three dimensions, in r²SCAN": {"on a hop in which": "the guest moves 1.35 Å", "form": "The guest lies 1.36 Å from the nearest site, which is one of Si.", "guest's nearest atoms' distances, Å": {"Co": [1.61, 1.98], "Si": [1.64, 1.64]}, "guest's Bader charge, e": -0.64, "guest's Bader volume, Å³": 4.5, "quanta of the guest's vibrations across the path, meV": [116, 227], "relaxation volume, Å³": 3.3, "strain energy of the fixed cell, eV": 0.0, "atoms around the guest (x y z from it, Å)": "Co -0.96 -1.29 0.00; Si 0.33 -0.04 1.61; Si 0.33 -0.04 -1.61; Co 1.56 1.22 0.00; Si -2.36 -0.03 -1.35; Si -2.36 -0.03 1.35; Si 0.28 2.59 1.34; Si 0.28 2.59 -1.34; Si 0.32 -2.70 -1.34; Si 0.32 -2.70 1.34; Co -1.05 1.29 2.73; Co -1.05 1.29 -2.73; Si 2.94 -0.07 1.33; Si 2.94 -0.07 -1.33; Co 1.65 -1.40 2.72; Co 1.65 -1.40 -2.72"}, "path": {"about": "These hops can be repeated without end, with any steps between forms that differ by under 0.35 Å, which are taken to have no barrier and aren't listed. Energies here are r²SCAN's with the quicker settings, which can be 0.1 eV or more off, over form A, which is the lowest. A form with no energy wasn't fully relaxed in DFT, and its shape may be a learned potential's.", "forms": {"A": {"energy, eV": 0.0, "form": "The guest lies 1.57 Å from the nearest site, which is one of Co.", "guest's nearest atoms' distances, Å": {"Co": [1.46]}}, "B": {"energy, eV": 0.16, "form": "The guest lies 1.33 Å from the nearest site, which is one of Si.", "guest's nearest atoms' distances, Å": {"Si": [1.63, 1.63], "Co": [1.75, 1.75]}}}, "hops": [{"from": "A", "to": "B", "in which": "the guest moves 1.35 Å", "top, eV": 0.17}, {"from": "B", "to": "A", "in which": "the guest moves 1.35 Å", "top, eV": 0.17}]}, "run_times": ["a perfect crystal, relaxed in r²SCAN in VASP, 4 runs (2 to 3 atoms): 62 to 189 s each on 32 vCPUs (AMD EPYC, Intel Xeon).", "a perfect crystal, relaxed in PBEsol in VASP, 3 runs (2 to 3 atoms): 34 to 140 s each on 32 vCPUs (AMD EPYC).", "a perfect crystal, relaxed in RPBE in VASP, 3 runs (2 to 3 atoms): 33 to 172 s each on 32 vCPUs (AMD EPYC, Intel Xeon).", "a perfect crystal, relaxed in r²SCAN+rVV10 in VASP, 3 runs (2 to 3 atoms): 77 to 237 s each on 32 vCPUs (AMD EPYC, Intel Xeon).", "a reference gas, relaxed in r²SCAN in VASP, with its vibrations (2 atoms): 197 s on 16 vCPUs (AMD EPYC).", "a reference gas, relaxed in PBEsol in VASP, with its vibrations (2 atoms): 195 s on 16 vCPUs (AMD EPYC).", "a reference gas, relaxed in RPBE in VASP, with its vibrations (2 atoms): 90 s on 16 vCPUs (AMD EPYC).", "a reference gas, relaxed in r²SCAN+rVV10 in VASP, with its vibrations (2 atoms): 550 s on 16 vCPUs (AMD EPYC).", "single points in r²SCAN and r²SCAN+rVV10 in VASP, with Bader charges by critic2, and r²SCAN's levels on the fine mesh, 4 runs (192 to 193 atoms): 6,625 to 11,697 s each on 32 vCPUs (AMD EPYC, Intel Xeon).", "a PBEsol single point in VASP, on the coarse mesh, 4 runs (192 to 193 atoms): 1,694 to 2,464 s each on 16 vCPUs (AMD EPYC, Intel Xeon).", "a RPBE single point in VASP, on the coarse mesh, 4 runs (192 to 193 atoms): 2,074 to 3,187 s each on 16 vCPUs (AMD EPYC).", "a search for forms and paths with the learned potential PET-OMat-S 1.0, which only proposes structures (193 atoms): 1,300 s on 8 vCPUs (AMD EPYC).", "a search with a learned potential, with no result as it ran out of memory: 61 s on 8 vCPUs (AMD EPYC).", "a search for forms and paths with the learned potential PET-MAD-S 1.6, which only proposes structures (193 atoms): 1,345 s on 32 vCPUs (Intel Xeon).", "the choice of the next runs, with any further paths from the learned potential PET-OMat-S 1.0, 11 runs: 3 to 152 s each on 4 vCPUs (AMD EPYC, Intel Xeon).", "a r²SCAN single point in VASP, to screen a proposed structure, 29 runs (193 atoms): 1,728 to 9,329 s each on 16 vCPUs (AMD EPYC, Intel Xeon).", "a r²SCAN relaxation in VASP, with the guest's force constants, 4 runs (193 atoms): 2,865 to 8,649 s each on 32 vCPUs (AMD EPYC, Intel Xeon).", "a r²SCAN search for a saddle in VASP, with the guest's force constants and a descent to its ends, 7 runs (193 atoms): 4,926 to 21,295 s each on 32 vCPUs (AMD EPYC, Intel Xeon).", "PBEsol single points in VASP, with and without spin, 2 runs (193 atoms): 4,929 to 7,973 s each on 16 vCPUs (AMD EPYC, Intel Xeon)."]}